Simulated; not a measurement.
{"formula": "Sc2CrRh5B2", "space_group": "P4/mbm", "property": "orbital make-up of the electronic states", "method": {"name": "r²SCAN, with Löwdin's projections of the states", "program": "our DFT code", "known_error": "In our tests on 61 crystals, our DFT code and VASP agreed within 0.05 eV on a centre and 1 point on a share nine times in ten, but another choice of orbitals often changes a share by 10 to 60% of itself, and typically moves a centre by 0.1 eV, or by 0.3 for an early metal's d and 0.7 for a metal's p."}, "notes": ["Our DFT code projects the states on free atoms' orbitals, made orthogonal by Löwdin's method, and our own script averages over energy, so counts and shares are approximate.", "A shell's centre is the mean energy of the middle 80% of its filled states, over all its element's atoms, and its marks are the means around their 10% and 90% points. Its count includes its share of the bonds, so a formally empty shell has one too.", "Energies are from the Fermi level, and states are counted down to −12 eV, or −17 for Sc 3d, Cr 3d and B 2p. A shell may have gaps between its marks, so its centre is a mean and needn't be a level. Weight in a distant band can pull a mark far out, and the centre too.", "Densities of states are of both spins, and are converged to about 5%, except beside narrow peaks and in dips. Those at the Fermi level are averaged over about 0.1 eV, so beside a steep edge they take in its tail.", "The rest of the states lies in shells that aren't named, such as most elements' outer s, or in no orbital, as between the atoms. Most metals' empty p shells aren't projected on, so their neighbours' counts and shares take in part of that weight.", "The d shell of Sc is wide enough to take in part of the neighbours' states, so its weight in the filled states and at the Fermi level can be too high.", "The remaining notes are on the crystal's structure and ground state.", "r²SCAN can give a metal moments that are too large, or that the real one lacks, and can choose the wrong order."], "caution": "The crystal's structure or ground state is in some doubt; see the notes after the results.", "values": {"filled_shells": {"Sc 3d": {"electrons_per_atom": 1.7, "centre_eV": -2.76, "lower_mark_eV": -5.6, "upper_mark_eV": -0.6}, "Cr 3d": {"electrons_per_atom": 4.8, "centre_eV": -1.85, "lower_mark_eV": -4.1, "upper_mark_eV": -0.3}, "Rh 4d": {"electrons_per_atom": 8.3, "centre_eV": -3.18, "lower_mark_eV": -5.5, "upper_mark_eV": -1.3}, "B 2p": {"electrons_per_atom": 2.5, "centre_eV": -4.52, "lower_mark_eV": -6.3, "upper_mark_eV": -1.2}}, "states_at_the_fermi_level_per_eV_per_atom": 0.33, "mean_states_per_eV_per_atom_in_ranges_from_the_fermi_level": {"−1.5 to 0 eV": 0.62, "−0.3 to 0 eV": 0.6, "0 to 0.3 eV": 0.29, "0 to 1.5 eV": 0.52}, "shares_at_the_fermi_level_percent": {"Rh 4d": 50, "Cr 3d": 17, "Sc 3d": 13, "B 2p": 7, "the rest": 12}, "states_at_the_fermi_level_per_eV_per_atom_of_its_element": {"Sc 3d": 0.21, "Cr 3d": 0.56, "Rh 4d": 0.33, "B 2p": 0.11}}, "structure": {"cell": {"a": 9.343, "c": 3.043}, "sites": [["Sc", "4g", 0.176, 0.676, 0], ["Cr", "2a", 0, 0, 0], ["Rh", "2c", 0, 0.5, 0.5], ["Rh", "8j", 0.0709, 0.22, 0.5], ["B", "4g", 0.3758, 0.8758, 0]], "relaxed_in": "r²SCAN", "starting_structure": "a measured one from the Crystallography Open Database"}, "ground_state": {"method": "r²SCAN", "program": "our DFT code", "energy_above_hull_meV_per_atom": 0, "magnetic_order": "antiferromagnetic"}, "notes_on_the_results": {"notes": ["Within 1.5 eV of the Fermi level the density of states, per eV and atom and averaged over about 0.1 eV, is highest (1.03) at the upper end of that range. Within 1.5 eV of the Fermi level it is lowest (0.25) at +0.10 eV.", "The remaining notes are on the crystal's structure and ground state.", "A non-collinear magnetic order, of which none was calculated, is likely to be lower."]}, "run_times": {"this_property": ["Our DFT code, r²SCAN single point with density of states (40 atoms, 144 k-points, 1,008-point k-mesh for the density of states, spin-polarised): 23 min on 16 vCPUs (AMD EPYC)."]}}